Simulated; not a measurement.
{"formula": "Na3IrO4", "space_group": "Cmmm", "property": "relaxed structure and formation energy", "method": {"name": "r²SCAN", "program": "our DFT code", "known_error": "On oxides and halides in our tests, it missed measured formation enthalpies by 0.07 eV per atom and volumes by 1% on average. Its competing phases and elements may have used any of our builds. Put on one zero, their energies agreed within 0.13 meV per atom in nine of ten, but about one magnetic run in fifty ended in another state."}, "notes": ["A learned potential took the relaxation's first steps, and DFT finished it. No distortion of lower symmetry was looked for, except any that an order of spins or orbitals brings, so the crystal may be unstable against one.", "The values with spin–orbit coupling rest on a further run, with no atom moved and the spins started along c. All the others leave it out. In our tests on six compounds, our DFT code and VASP differed by 0.01 eV per atom on average in the coupling's effect on the formation energy.", "The hull is built from a list of measured and predicted phases of these elements, in the same method. Most of those were relaxed by a learned potential and then loosely by DFT, which in a few left the potential's cell as it was.", "In our tests the cohesive energies of 22 transition metals missed by 0.4 eV per atom on average, and a compound carries its elements' errors in proportion.", "A label such as Na1 counts that element's sites, in the structure's order.", "The formation energy is relative to bcc Na, fcc Ir and O₂ molecules.", "Its gap is called direct or indirect in the zone of the magnetic cell, which is twice as large as the crystal's primitive cell and folds its bands.", "The magnetic orders were compared without spin–orbit coupling, which is strong on Ir, and can change which is lowest.", "r²SCAN can choose the wrong magnetic order, or give one to a crystal that really has none."], "caution": "Some of these results are doubtful; see the notes after them.", "structure": {"cell": {"a": 6.399, "b": 9.073, "c": 3.183}, "sites": [["Na", "2a", 0, 0, 0], ["Na", "4f", 0.25, 0.25, 0.5], ["Ir", "2b", 0.5, 0, 0], ["O", "4h", 0.2958, 0, 0.5], ["O", "4i", 0, 0.2903, 0]], "relaxed_in": "r²SCAN", "before_relaxation": {"source": "a calculated one, made by putting other elements into a structure from the Materials Project or the Crystallography Open Database and relaxing it with the learned potential PET-OMat", "space_group": "Cmmm", "cell": {"a": 6.544, "b": 9.168, "c": 3.223}, "sites": [["Na", "2a", 0, 0, 0], ["Na", "4f", 0.25, 0.25, 0.5], ["Ir", "2b", 0.5, 0, 0], ["O", "4h", 0.2988, 0, 0.5], ["O", "4i", 0, 0.2893, 0]]}}, "values": {"formation_energy_eV_per_atom": -1.446, "energy_above_hull_meV_per_atom": 18, "cohesive_energy_eV_per_atom": 4.16, "band_gap_eV": 1.0, "gap_is_direct": false, "least_direct_gap_eV": 1.13, "density_g_per_cm3": 5.84, "volume_Å3_per_atom": 11.55, "magnetic_order": "antiferromagnetic", "kind_of_order_is_decided_in_this_method": true, "net_moment_μB_per_formula_unit": 0.0, "formation_energy_with_spin_orbit_eV_per_atom": -1.459, "band_gap_with_spin_orbit_eV": 0.93, "dimensions_of_bonding": 3, "is_polar": false, "nearest_neighbours_Å": {"Ir–O": 1.9, "Na–O": 2.29}, "neighbours": {"Na1": "6 O (4 at 2.47 and 2 at 2.63 Å) [NaO₆ octahedron, angles 80 to 100°]", "Na2": "6 O at 2.29 Å [NaO₆ octahedron, angles 76 to 104°]", "Ir": "6 O (2 at 1.90 and 4 at 2.06 Å) [IrO₆ octahedron, angles 79 to 101°]", "O1": "2 Ir at 2.06 Å (101° apart) and 4 Na (2 at 2.29 and 2 at 2.47 Å)", "O2": "1 Ir at 1.90 Å and 5 Na (4 at 2.29 and 1 at 2.63 Å)"}, "shortest_distances_of_other_pairs_Å": {"Na–Na": 3.18, "Ir–Ir": 3.18, "Na–Ir": 3.2}, "lowest_mixture_of_other_formulas": [{"formula": "Na4IrO5", "space_group": "P-1", "share_of_atoms": 0.625, "formation_energy_eV_per_atom": -1.471, "structure_is_by_analogy": true}, {"formula": "Na2IrO3", "space_group": "C2/m", "share_of_atoms": 0.375, "formation_energy_eV_per_atom": -1.372, "structure_is_from": "the Materials Project"}], "energy_above_that_mixture_meV_per_atom": -13}, "notes_on_the_results": {"notes": ["Through its 6 O, Na1 shares edges with 10 Na and 2 Ir, and corners with 6 Ir. Through its 6 O, Na2 shares edges with 8 Na and 4 Ir, and corners with 6 Na (Na–O–Na 162 to 165°). Through its 6 O, Ir shares edges with 10 Na and 2 Ir, and corners with 6 Na.", "The crystal lies 18 meV per atom above another structure of this formula, one from our own calculations in space group C2/m. That structure has a formation energy of −1.464 eV per atom and 11.4 Å³ per atom, and is listed with 8 atoms in its primitive cell. On its own mesh of k-points, that structure's gap is 0.9 eV in r²SCAN (a full calculation may find another magnetic order, and a gap that differs by about 1 eV).", "Without a U, the gap in r²SCAN of a compound with moments on an open d shell can be several times too narrow.", "By the formula's charges, its Ir has four 5d electrons, and in an octahedron spin–orbit coupling usually leaves such an ion with no moment (J = 0). So the real crystal may well have no moments on Ir, and no order of them. In our tests K₂OsBr₆ and Ba₂YIrO₆ kept their moments even with the coupling, though both are really non-magnetic (Warzanowski et al., doi:10.1103/PhysRevB.108.125120, 2023; and Hammerath et al., arXiv:1707.06027, 2017)."]}, "run_times": {"relaxation_and_ground_state": ["Our DFT code, r²SCAN single point, 12 runs: from 5 s (8 atoms, 120 k-points, light settings) to 17 s (16 atoms, 64 k-points, spin-polarised, light settings) on 4 vCPUs (Intel Xeon), summing to 2.2 min.", "Our DFT code, r²SCAN single point, 2 runs (spin-polarised): 6 s (32 atoms, 32 k-points, light settings) and 7 s (16 atoms, 192 k-points) on 16 vCPUs.", "Our DFT code, r²SCAN relaxation (8 atoms, 224 k-points, spin-polarised, 8 steps): 11 s on 16 vCPUs (Intel Xeon).", "Our DFT code, r²SCAN single point with band energies, 3 runs (16 atoms, 192 k-points, spin-polarised): from 8 s (bands at 17 k-points) to 15 s (bands at 26 k-points) on 16 vCPUs (Intel Xeon), summing to 34 s.", "Our DFT code, r²SCAN single point with band energies (16 atoms, 36 k-points, bands at 13 k-points, spin-polarised): 13 s on 4 vCPUs (Intel Xeon).", "Our DFT code, r²SCAN+SOC single point with band energies (16 atoms, 36 k-points, bands at 13 k-points): 20 s on 16 vCPUs (Intel Xeon).", "Together these used 30 vCPU-minutes."]}}